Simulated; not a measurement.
{"formula": "Li2Ba3PaO6", "space_group": "P-3m1", "property": "relaxed structure and formation energy", "method": {"name": "r²SCAN", "program": "dft", "known_error": "On compounds of Pa to Cm in our tests, with or without rVV10, it missed over 50 measured formation enthalpies by 0.07 to 0.08 eV per atom and 147 volumes by 2.2% on average. Its competing phases and elements may have used any of our builds. Put on one zero, their energies agreed within 0.13 meV per atom in nine of ten, but about one magnetic run in fifty ended in another state."}, "notes": ["A learned potential took the relaxation's first steps, and DFT finished it. No distortion of lower symmetry was looked for, except any that an order of spins or orbitals brings, so the crystal may be unstable against one.", "The values with spin–orbit coupling rest on a further run, with no atom moved. All the others leave it out. With Pa to Cm we haven't tested the coupling's effect on the formation energy against measurement, and it can differ much between functionals and between programs.", "The hull is built from a list of measured and predicted phases of these elements, in the same method. Most of those were relaxed by a learned potential and then loosely by DFT, which in a few left the potential's cell as it was.", "In our tests the cohesive energies of Th to Cm missed by up to 1 eV per atom.", "The states at the Fermi level are averaged over about 0.1 eV.", "A label such as Ba1 counts that element's sites, in the structure's order.", "The formation energy is relative to bcc Li, bcc Ba, tetragonal Pa and O₂ molecules.", "Our list of phases has no other structure of this formula, so none was compared.", "Few compounds of Pa have been made, so a missing competing phase is likelier than usual.", "Protactinium has no stable isotope, so this crystal is radioactive."], "structure": {"cell": {"a": 6.054, "c": 7.128}, "sites": [["Li", "2d", "1/3", "2/3", 0.2245], ["Ba", "1a", 0, 0, 0], ["Ba", "2d", "1/3", "2/3", 0.639], ["Pa", "1b", 0, 0, 0.5], ["O", "6i", 0.1664, 0.8336, 0.3184]], "relaxed_in": "r²SCAN", "before_relaxation": {"source": "a calculated one from the Alexandria database", "space_group": "P-3m1", "cell": {"a": 6.124, "c": 7.172}, "sites": [["Li", "2d", "1/3", "2/3", 0.2226], ["Ba", "1a", 0, 0, 0], ["Ba", "2d", "1/3", "2/3", 0.6396], ["Pa", "1b", 0, 0, 0.5], ["O", "6i", 0.1656, 0.8344, 0.3185]]}}, "values": {"formation_energy_eV_per_atom": -2.857, "energy_above_hull_meV_per_atom": 52, "cohesive_energy_eV_per_atom": 5.58, "band_gap_eV": 0.0, "states_at_fermi_level_per_eV_per_atom": 0.13, "unenhanced_sommerfeld_coefficient_mJ_per_K2_per_mol_of_atoms": 0.31, "density_g_per_cm3": 5.53, "volume_Å3_per_atom": 18.86, "magnetic_order": "none", "formation_energy_with_spin_orbit_eV_per_atom": -2.867, "band_gap_with_spin_orbit_eV": 0.0, "states_at_fermi_level_with_spin_orbit_per_eV_per_atom": 0.13, "dimensions_of_bonding": 3, "is_polar": false, "nearest_neighbours_Å": {"Li–O": 1.87, "Pa–O": 2.17, "Ba–O": 2.86}, "neighbours": {"Li": "3 O at 1.87 Å [LiO₃, with angles of 108°]", "Ba1": "6 O at 2.86 Å", "Ba2": "9 O (3 at 2.88 and 6 at 3.04 Å) and 1 Li at 2.95 Å", "Pa": "6 O at 2.17 Å [PaO₆ octahedron]", "O": "1 Li at 1.87 Å, 1 Pa at 2.17 Å and 4 Ba (1 at 2.86, 1 at 2.88 and 2 at 3.04 Å)"}, "shortest_distances_of_other_pairs_Å": {"Ba–Pa": 3.56}, "lowest_mixture_of_other_formulas": [{"formula": "Ba4Pa2O9", "space_group": "P2_1/c", "share_of_atoms": 0.625, "formation_energy_eV_per_atom": -3.489, "structure_is_by_analogy": true}, {"formula": "Li2O", "space_group": "Fm-3m", "share_of_atoms": 0.25, "formation_energy_eV_per_atom": -1.982, "structure_is_from": "the Materials Project"}, {"formula": "Ba2O", "space_group": "Ibam", "share_of_atoms": 0.125, "formation_energy_eV_per_atom": -1.86, "structure_is_from": "our own calculations"}], "energy_above_that_mixture_meV_per_atom": 52}, "notes_on_the_results": {"notes": ["Through its 3 O, Li shares a face with 1 Ba, edges with 3 Ba, and corners with 3 Ba and 3 Pa. Through its 6 O, Ba1 shares faces with 2 Pa, edges with 6 Ba, and corners with 6 Li and 6 Ba (Ba–O–Ba 180°). Through its 9 O, Ba2 shares faces with 1 Li, 3 Ba and 3 Pa, edges with 3 Li and 3 Ba, and corners with 9 Ba. Through its 6 O, Pa shares faces with 8 Ba, and corners with 6 Li.", "No moments survive from a start with parallel spins.", "Its Fermi level lies about 0.8 eV above a gap of about 1.8 eV, with 1 electron between them for every 12 atoms. r²SCAN puts the filled 5f levels of protactinium too high and the empty ones too low, which can close a gap. Such salts are usually insulators, so the real crystal may well have a gap."]}, "run_times": {"relaxation_and_ground_state": ["The learned potential PET-MAD, first guess at the structure, which DFT may not use (12 atoms): 19 s on 4 vCPUs (Intel Xeon).", "r²SCAN single point, 4 runs (12 atoms): from 13 s (100 k-points, light settings) to 36 s (448 k-points) on 4 vCPUs (Intel Xeon), summing to 83 s.", "r²SCAN relaxation (12 atoms, 180 k-points, 5 steps): 17 s on 16 vCPUs (Intel Xeon).", "r²SCAN single point with band energies (12 atoms, 243 k-points, bands at 117 k-points): 12 s on 16 vCPUs (Intel Xeon).", "r²SCAN single point with density of states (12 atoms, 100 k-points, 800-point k-mesh for the density of states): 9 s on 16 vCPUs (Intel Xeon).", "r²SCAN+SOC single point with density of states (12 atoms, 100 k-points, 800-point k-mesh for the density of states): 23 s on 16 vCPUs (Intel Xeon).", "Together these used 23 vCPU-minutes."]}}